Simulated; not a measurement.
{"formula": "Ba8AgZn2", "space_group": "C2/m", "property": "plasma frequency and Fermi velocity", "method": {"name": "r²SCAN", "program": "The DFT code and BoltzTraP2 26.3.1", "known_error": "In our tests on 28 metals, its plasma frequencies missed the measured ones by 13% in the median and were mostly too high, most of all in the magnets Fe and FeSn, at 1.7 and 2.6 times the measured."}, "notes": ["BoltzTraP2 interpolated the bands from 2684 irreducible k-points. The sums over the Fermi surface are at 300 K, without spin–orbit coupling. The plasma frequency is Drude's, unscreened. All electrons are taken to have one mean free path λ, which isn't calculated. Correlations that make electrons heavier are left out.", "These are the figures of the magnetic order that is given, and can change much with that order.", "The remaining notes are on the crystal's structure and ground state.", "r²SCAN can give a metal moments that are too large, or that the real one lacks, and can choose the wrong order."], "caution": "The crystal's structure or ground state is in some doubt; see the notes after the results.", "values": {"plasma_frequency_eV": 1.79, "rms_fermi_velocity_1e5_m_per_s": 2.3, "resistivity_times_mean_free_path_1e-16_ohm_m2": 37.6, "lowest_plasma_frequency_eV": 1.53, "highest_plasma_frequency_eV": 2.09, "resistivity_times_mean_free_path_along_best_axis_1e-16_ohm_m2": 28.4, "resistivity_times_mean_free_path_along_worst_axis_1e-16_ohm_m2": 50.4, "spin_polarisation_of_current_percent": -5}, "structure": {"cell": {"a": 21.391, "b": 5.871, "c": 8.076, "beta": 102.93}, "sites": [["Ba", "4i", 0.0915, 0, 0.4289], ["Ba", "4i", 0.167, 0, 0.9712], ["Ba", "4i", 0.2882, 0, 0.6668], ["Ba", "4i", 0.4577, 0, 0.1974], ["Ag", "2a", 0, 0, 0], ["Zn", "4i", 0.3074, 0, 0.269]], "relaxed_in": "r²SCAN", "starting_structure": "a calculated one from the Alexandria database"}, "ground_state": {"method": "r²SCAN", "program": "dft", "energy_above_hull_meV_per_atom": 50, "magnetic_order": "ferromagnetic", "kind_of_order_is_decided_in_this_method": false}, "notes_on_the_results": {"notes": ["The plasma frequency is 2.09 eV along b, 1.70 along c and 1.53 normal to the bc plane, with a root mean square of 1.79.", "The resistivity times λ is 28.4 × 10⁻¹⁶ Ω m² along b, 40.6 along c and 50.4 normal to the bc plane, with a harmonic mean of 37.6.", "The mean plasma frequency is 1.23 eV for the majority spin and 1.30 eV for the minority spin, which add in squares. In these sums the two spins have 0.44 and 0.60 states per eV and atom, with root-mean-square velocities of 2.42 and 2.21 × 10⁵ m/s. With one relaxation time, the current's spin polarisation is 5%, in favour of the minority spin.", "The remaining notes are on the crystal's structure and ground state.", "The magnetic order is undecided, since no order with opposed spins was tried."]}, "run_times": {"this_property": ["r²SCAN single point with band energies, 12 runs (11 atoms, 200 k-points, spin-polarised): from 76 s (bands at 57 k-points) to 2.4 min (bands at 895 k-points) on 16 vCPUs (AMD EPYC), summing to 22 min.", "BoltzTraP2, band interpolation and Boltzmann transport, 5 runs (11 atoms): from 4 s (17 bands, 57 irreducible k-points) to 50 s (18 bands, 2,684 irreducible k-points) on 4 vCPUs (AMD EPYC), summing to 72 s.", "Together these used 6.1 vCPU-hours."]}}